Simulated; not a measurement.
{"formula": "NiBe", "space_group": "Pm-3m", "property": "plasma frequency and Fermi velocity", "method": {"name": "r²SCAN", "program": "The DFT code and BoltzTraP2 26.3.1", "known_error": "In our tests on 28 metals, its plasma frequencies missed the measured ones by 13% in the median and were mostly too high, most of all in the magnets Fe and FeSn, at 1.7 and 2.6 times the measured."}, "notes": ["BoltzTraP2 interpolated the bands from 385 irreducible k-points. The sums over the Fermi surface are at 300 K, without spin–orbit coupling. The plasma frequency is Drude's, unscreened. All electrons are taken to have one mean free path λ, which isn't calculated. Correlations that make electrons heavier are left out."], "structure": {"cell": {"a": 2.588}, "sites": [["Ni", "1a", 0, 0, 0], ["Be", "1b", 0.5, 0.5, 0.5]], "relaxed_in": "r²SCAN", "starting_structure": "a calculated one from the Materials Project"}, "values": {"plasma_frequency_eV": 6.59, "rms_fermi_velocity_1e5_m_per_s": 4.91, "resistivity_times_mean_free_path_1e-16_ohm_m2": 7.48}, "ground_state": {"method": "r²SCAN", "program": "dft", "energy_above_hull_meV_per_atom": 0, "magnetic_order": "none"}, "notes_on_the_results": {"notes": ["On their own k-mesh, these sums have 0.60 states per eV and atom at the Fermi level."]}, "run_times": {"this_property": ["r²SCAN single point with band energies, 3 runs (2 atoms, 2,916 k-points): from 5 s (bands at 168 k-points) to 7 s (bands at 385 k-points) on 4 vCPUs (AMD EPYC), summing to 18 s.", "BoltzTraP2, band interpolation and Boltzmann transport, 2 runs (2 atoms, 2 bands): 5 s (168 irreducible k-points) and 7 s (385 irreducible k-points) on 4 vCPUs (AMD EPYC).", "Together these used 2.0 vCPU-minutes."]}}